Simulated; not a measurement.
{"formula": "SrGeO3", "space_group": "Pm-3m", "property": "relaxed structure and ground state", "method": {"name": "optB86b-vdW", "program": "VASP 6.6.1", "in_general": "The crystal is relaxed with density functional theory in VASP, a plane-wave PAW code, using optB86b-vdW, a nonlocal van der Waals functional, with spin. DFT starts from a learned potential's guess (PET-MAD or PET-OMat) where that lies near the starting structure, and from the starting structure too where the guess goes far. A few collinear magnetic orders are tried wherever a moment survives, and the relaxation keeps the starting symmetry unless such an order lowers it. All this is at 0 K, for perfectly ordered crystals, without zero-point energy, spin–orbit coupling or a Hubbard U. VASP gives the energies, forces and stresses, and our own optimiser moves the atoms and the cell, with the stress corrected for the finite cutoff."}, "values": {"volume_Å3_per_atom": 11.18, "density_g_per_cm3": 6.19, "formation_energy_eV_per_atom": -2.413, "band_gap_eV": 0.09, "least_direct_gap_eV": 0.85, "magnetic_order": "none"}, "structure": {"cell": {"a": 3.823}, "sites": [["Sr", "1a", 0, 0, 0], ["Ge", "1b", 0.5, 0.5, 0.5], ["O", "3c", 0, 0.5, 0.5]], "relaxed_in": "optB86b-vdW", "starting_structure": "a measured one from the Crystallography Open Database", "before_relaxation": {"space_group": "Pm-3m", "cell": {"a": 3.797}, "sites": [["Sr", "1a", 0, 0, 0], ["Ge", "1b", 0.5, 0.5, 0.5], ["O", "3c", 0, 0.5, 0.5]]}}, "measured": ["Measured at 298 K: a = 3.797 Å (Nakatsuka et al., Journal of Mineralogical and Petrological Sciences 113, 280, 2018; COD 1551299). That crystal was made under high pressure. The relaxed volume is 2.1% larger."], "notes_on_the_results": {"notes": ["Relaxed SrGeO₃: space group Pm-3m, 5 atoms in the primitive cell, 11.18 Å³ per atom, 6.19 g/cm³", "Neighbours: Sr has 12 O at 2.70 Å [SrO₁₂ cuboctahedron]. Ge has 6 O at 1.91 Å [GeO₆ octahedron]. O has 2 Ge at 1.91 Å (180° apart) and 4 Sr at 2.70 Å. The shortest Sr–Ge distance is 3.31 Å, Sr–Sr 3.82 Å and Ge–Ge 3.82 Å.", "Formation energy: −2.413 eV per atom, from fcc Sr (space group Fm-3m), Ge (space group Fd-3m) and O₂ molecules.", "Magnetism: no moments survive from a start with parallel spins.", "Band gap (optB86b-vdW): 0.09 eV, indirect, from R to Γ. The least direct gap is 0.85 eV, at Γ."]}, "run_times": {"this_calculation": ["The learned potential PET-MAD, first guess at the structure, which DFT may not use (5 atoms): 11 s on 4 vCPUs (Intel Xeon).", "VASP, optB86b-vdW single point, 2 runs (5 atoms): 19 s (5×5×5 k-mesh, spin-polarised, light settings) and 41 s (864 k-points) on 16 vCPUs (AMD EPYC).", "The learned potential PET-OMat, finite-difference Hessian to precondition DFT's relaxation, 2 runs (5 atoms): 9 s each on 4 vCPUs (AMD EPYC).", "VASP, optB86b-vdW relaxation, 2 runs (5 atoms, 3 steps): 37 s (256 k-points) and 64 s (500 k-points) on 16 vCPUs.", "VASP, optB86b-vdW single point with band energies (5 atoms, 864 k-points, bands at 89 k-points): 50 s on 16 vCPUs (AMD EPYC).", "Together these used 58 vCPU-minutes."]}}